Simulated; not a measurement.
{"formula": "Fr2US4", "space_group": "I4/mmm", "property": "band gap", "method": {"name": "HSE06, without phonons or spin–orbit coupling, but for the values that name the coupling", "program": "dft", "known_error": "In our three tests on gaps that end in an empty f level, HSE06 without spin–orbit coupling lay 0 to 1.1 eV above the measured optical gap."}, "notes": ["The change that spin–orbit coupling makes to the gap is from HSE06 made self-consistent with it.", "Coordinates of k are in the reciprocal axes of the conventional cell.", "The remaining notes are on the crystal's structure and ground state.", "Nearly all the compounds of Fr from which the hull is built are copies of like elements' compounds, so a missing competing phase is likelier than usual.", "The ground state's two gaps alone don't show whether spin–orbit coupling has inverted the bands."], "values": {"band_gap_eV": 1.38, "gap_type": "direct", "valence_top_at": "zone-boundary point k = (0.5, 0.5, 0)", "conduction_bottom_at": "zone-boundary point k = (0.5, 0.5, 0)", "least_direct_gap_eV": 1.38, "band_gap_with_spin_orbit_eV": 0.98, "least_direct_gap_with_spin_orbit_eV": 0.98}, "structure": {"cell": {"a": 5.212, "c": 17.478}, "sites": [["Fr", "4e", 0, 0, 0.3487], ["U", "2a", 0, 0, 0], ["S", "4c", 0, 0.5, 0], ["S", "4e", 0, 0, 0.14]], "relaxed_in": "r²SCAN+rVV10", "starting_structure": "a guess, made by putting other elements into another crystal's structure, with its cell estimated from like compounds, by learned potentials and a fit to DFT's volumes"}, "ground_state": {"method": "r²SCAN+rVV10", "program": "dft", "energy_above_hull_meV_per_atom": 0, "band_gap_eV": 0.75, "band_gap_with_spin_orbit_eV": 0.4, "magnetic_order": "none"}, "notes_on_the_results": {"notes": ["The valence bands are as high at the zone-boundary point k = (0.5, 0.5, 0.5), to within 0.01 eV."]}, "run_times": {"this_property": ["HSE06 single point with band energies (7 atoms, 75 k-points, bands at 5 k-points): 2.8 min on 16 vCPUs (AMD EPYC).", "HSE06+SOC single point with band energies (7 atoms, 75 k-points, bands at 2 k-points): 74 min on 32 vCPUs (Intel Xeon).", "Together these used 40 vCPU-hours."]}}